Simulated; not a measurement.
{"formula": "K3Cu2O4", "space_group": "Cmcm", "property": "phonon spectrum", "method": {"name": "harmonic phonons by finite displacements in r²SCAN", "program": "The DFT code for the forces and phonopy 4.13 for the interpolation, with our own scripts for the force constants and sums", "known_error": "In our tests of r²SCAN on magnetic insulators, mostly with a U, the highest optical frequency at Γ, without any longitudinal shift, was typically 1% from the measured one and at worst 35% (17 crystals), and the entropy, which lacks the spins' part, up to 22% too low (4)."}, "notes": ["The force constants are from frozen waves at 8 distinct wavevectors, on a superlattice that is at least 10 Å across.", "Its magnetic state has less symmetry than its space group, as has any distortion that comes with it, which can split modes, and where it makes two kinds of one named point, the softer is listed.", "The LO–TO splitting is from Born charges and ε∞ found by perturbation theory with PBEsol+U, on the crystal as relaxed in PBEsol+U, with a U of 7 eV on Cu, so the longitudinal modes and the highest frequency are less sure than the rest.", "The optical frequencies at Γ are without the shift of the longitudinal modes.", "The sums over the modes are given whether or not the crystal survives to each temperature, and leave out anharmonicity, thermal expansion and the spins' part.", "An instability between the calculated wavevectors could be missed, as could a weak one to a uniform strain.", "The Debye temperature is that of a Debye spectrum with the same mean frequency, and can lie far from the usual one, which rests on the sound waves.", "The dispersion's lines are in the reciprocal axes of the conventional cell, and run from Γ up to the wave that doubles the primitive cell. A point with * is interpolated, which is least sure for the lowest branches, and can make a real mode imaginary. At ζ = 0 the longitudinal modes have their shift for that direction. The moments make some equivalent directions unlike. Each line is only one of those, and its indices don't say which.", "Wavevectors q are in the reciprocal axes of the conventional cell. After ≡ comes the shortest equivalent one.", "The remaining notes are on the crystal's structure and ground state.", "r²SCAN can choose the wrong magnetic order, or give one to a crystal that really has none."], "caution": "Some of these results are doubtful; see the notes after them.", "values": {"has_imaginary_modes": null, "highest_frequency_cm-1": 649, "optical_frequencies_at_gamma_cm-1": [10, 83, 93, 94, 106, 120, 121, 123, 126, 130, 135, 139, 140, 141, 155, 156, 170, 170, 172, 173, 174, 174, 175, 183, 194, 196, 206, 212, 232, 245, 256, 262, 270, 318, 335, 335, 413, 433, 489, 494, 502, 512, 521, 528, 568, 584, 585, 600, 603, 612, 644], "highest_longitudinal_frequency_at_gamma_cm-1": 649, "frequencies_at_zone_boundary_cm-1": {"q = (0, 0, 1/2)": [16, 16, 45, 45, 76, 76, 107, 107, 118, 118, 120, 120, 132, 132, 141, 141, 154, 154, 168, 168, 171, 171, 174, 174, 182, 182, 194, 194, 198, 198, 211, 211, 226, 226, 289, 289, 342, 342, 358, 358, 474, 474, 504, 504, 510, 510, 560, 560, 593, 593, 600, 600, 640, 640], "q = (1, 0, 0) ≡ (0, 1, 0)": [48, 50, 80, 94, 94, 98, 103, 108, 111, 116, 125, 126, 131, 132, 135, 140, 142, 145, 148, 156, 158, 160, 162, 178, 178, 185, 192, 195, 211, 214, 215, 232, 247, 265, 274, 278, 315, 356, 362, 414, 431, 489, 496, 502, 512, 521, 531, 551, 585, 588, 600, 610, 613, 634], "q = (1/2, 1/2, 0)": [54, 79, 83, 86, 88, 89, 97, 104, 105, 116, 117, 129, 130, 132, 134, 147, 148, 149, 155, 160, 160, 162, 165, 170, 182, 191, 199, 200, 216, 217, 224, 240, 242, 260, 261, 276, 324, 339, 339, 428, 437, 494, 500, 507, 510, 523, 538, 540, 582, 592, 595, 602, 611, 639], "q = (1, 0, 1/2) ≡ (0, 1, 1/2)": [65, 65, 67, 67, 104, 104, 106, 106, 116, 116, 128, 128, 132, 132, 133, 133, 138, 138, 160, 160, 160, 160, 183, 183, 187, 187, 199, 199, 199, 199, 213, 213, 230, 230, 296, 296, 357, 357, 360, 360, 474, 474, 504, 504, 510, 510, 539, 539, 598, 598, 601, 601, 621, 621], "q = (1/2, 1/2, 1/2)": [76, 76, 79, 79, 94, 94, 99, 99, 106, 106, 125, 125, 128, 128, 142, 142, 147, 147, 157, 157, 165, 165, 179, 179, 188, 188, 208, 208, 210, 210, 220, 220, 226, 226, 288, 288, 342, 342, 366, 366, 485, 485, 508, 508, 513, 513, 529, 529, 590, 590, 605, 605, 621, 621]}, "dispersion_cm-1": {"(ζ, 0, 0)": {"ζ = 0": [0, 0, 0, 10, 83, 93, 94, 106, 120, 121, 123, 126, 130, 135, 139, 140, 147, 155, 156, 170, 170, 172, 174, 174, 175, 183, 190, 194, 196, 212, 218, 244, 245, 256, 262, 270, 318, 335, 335, 413, 433, 489, 502, 503, 512, 521, 528, 568, 584, 585, 600, 603, 643, 644], "ζ = 1/2*": [46, 61, 82, 89, 91, 95, 102, 112, 113, 115, 116, 123, 127, 132, 133, 141, 145, 152, 160, 160, 163, 163, 166, 167, 186, 195, 199, 200, 214, 217, 218, 241, 241, 260, 261, 274, 324, 340, 340, 428, 437, 494, 500, 507, 510, 523, 538, 540, 582, 593, 594, 601, 611, 641], "ζ = 1": [48, 50, 80, 94, 94, 98, 103, 108, 111, 116, 125, 126, 131, 132, 135, 140, 142, 145, 148, 156, 158, 160, 162, 178, 178, 185, 192, 195, 211, 214, 215, 232, 247, 265, 274, 278, 315, 356, 362, 414, 431, 489, 496, 502, 512, 521, 531, 551, 585, 588, 600, 610, 613, 634]}, "(0, ζ, 0)": {"ζ = 0": [0, 0, 0, 10, 83, 93, 94, 106, 121, 122, 123, 126, 130, 137, 139, 140, 141, 155, 156, 170, 172, 173, 174, 174, 175, 177, 194, 196, 206, 210, 212, 232, 251, 256, 262, 270, 318, 335, 365, 413, 433, 489, 494, 503, 512, 521, 528, 568, 584, 585, 600, 603, 612, 649], "ζ = 1/2*": [25, 39, 75, 79, 90, 91, 91, 109, 110, 114, 115, 119, 134, 134, 137, 139, 144, 151, 156, 163, 167, 168, 171, 173, 176, 183, 188, 194, 211, 214, 214, 232, 248, 262, 266, 276, 317, 345, 364, 414, 432, 489, 495, 502, 512, 521, 530, 559, 585, 586, 601, 606, 613, 641], "ζ = 1": [48, 50, 80, 94, 94, 98, 103, 108, 111, 116, 125, 126, 131, 132, 135, 140, 142, 145, 148, 156, 158, 160, 162, 178, 178, 185, 192, 195, 211, 214, 215, 232, 247, 265, 274, 278, 315, 356, 362, 414, 431, 489, 496, 502, 512, 521, 531, 551, 585, 588, 600, 610, 613, 634]}, "(0, 0, ζ)": {"ζ = 0": [0, 0, 0, 17, 83, 93, 94, 106, 120, 123, 126, 130, 132, 135, 139, 140, 141, 155, 156, 170, 170, 172, 173, 174, 174, 175, 183, 194, 196, 206, 212, 232, 245, 256, 268, 270, 318, 335, 345, 413, 433, 489, 494, 503, 521, 528, 546, 568, 584, 585, 603, 612, 630, 644], "ζ = 1/4*": [9, 18, 22, 43, 69, 92, 96, 113, 115, 123, 123, 123, 132, 134, 140, 141, 147, 154, 157, 171, 171, 172, 173, 175, 176, 182, 188, 194, 196, 206, 211, 223, 226, 243, 280, 285, 331, 337, 345, 390, 453, 487, 496, 504, 515, 521, 552, 566, 588, 590, 599, 609, 634, 643], "ζ = 1/2": [16, 16, 45, 45, 76, 76, 107, 107, 118, 118, 120, 120, 132, 132, 141, 141, 154, 154, 168, 168, 171, 171, 174, 174, 182, 182, 194, 194, 198, 198, 211, 211, 226, 226, 289, 289, 342, 342, 358, 358, 474, 474, 504, 504, 510, 510, 560, 560, 593, 593, 600, 600, 640, 640]}}, "density_of_states": {"bin_width_cm-1": 40, "percent_of_modes": [1, 5, 14, 17, 14, 10, 3, 2, 5, 1, 1, 2, 8, 5, 5, 6, 0]}, "mean_frequency_cm-1": 273, "mean_frequency_by_element_cm-1": {"K": 140, "Cu": 245, "O": 387}, "debye_temperature_of_the_mean_frequency_K": 523, "widest_gap_cm-1": 19, "branch_groups": [{"branches": 36, "range_cm-1": [0, 296], "kinetic_energy_percent": {"K": 50, "Cu": 26, "O": 25}}, {"branches": 12, "range_cm-1": [315, 568], "kinetic_energy_percent": {"O": 86, "Cu": 14}}, {"branches": 6, "range_cm-1": [582, 649], "kinetic_energy_percent": {"O": 81, "Cu": 19}}], "zero_point_energy_meV_per_atom": 50.7, "vibrational_free_energy_meV_per_atom": {"50 K": 50, "100 K": 48, "200 K": 34, "298 K": 11, "600 K": -97, "1000 K": -299}, "vibrational_entropy_J_per_K_mol_atoms": {"50 K": 2.3, "100 K": 8.0, "200 K": 18.3, "298 K": 26.1, "600 K": 41.9, "1000 K": 54.2}, "isochoric_heat_capacity_J_per_K_mol_atoms": {"50 K": 5.0, "100 K": 11.5, "200 K": 18.0, "298 K": 20.9, "600 K": 23.8, "1000 K": 24.5}, "isochoric_specific_heat_at_298_K_J_per_g_K": 0.611, "mean_on_site_force_constant_N_per_m": {"K": 50, "Cu": 324, "O": 171}, "rms_displacement_along_one_axis_at_298_K_Å": null, "rms_displacement_along_one_axis_at_0_K_Å": null, "rms_displacement_by_axis_at_298_K_Å": null}, "structure": {"cell": {"a": 6.084, "b": 8.984, "c": 10.823}, "sites": [["K", "4c", 0, 0.304, 0.25], ["K", "8f", 0, 0.3474, 0.5678], ["Cu", "4a", 0, 0, 0], ["Cu", "4c", 0, 0.9361, 0.25], ["O", "16h", 0.2047, 0.0641, 0.6128]], "relaxed_in": "r²SCAN", "starting_structure": "a calculated one from the Materials Project"}, "ground_state": {"method": "r²SCAN", "program": "dft", "energy_above_hull_meV_per_atom": 0, "magnetic_order": "antiferromagnetic"}, "notes_on_the_results": {"notes": ["The mode of 10 cm⁻¹ at Γ is within the calculation's noise of zero, and so might be imaginary.", "The zone's boundary is listed only where a wave doubles the cell. The softest mode there has 39% of its kinetic energy on K, 37% on Cu and 25% on O, and moves the atoms mostly along b.", "A mode at Γ or on the zone's boundary is too soft, beside the calculation's noise, to be sure of its frequency or that it's real, so the displacements are unsettled and may be far off, and the sums at 50 to 200 K are less sure than the rest.", "The forces are those of its calculated antiferromagnetic order at 0 K.", "The remaining notes are on the crystal's structure and ground state.", "Without a U, the gap in r²SCAN of a compound with moments on an open d shell can be several times too narrow."]}, "run_times": {"this_property": ["r²SCAN single point, 140 runs (spin-polarised): from 94 s (36 atoms, 96 k-points) to 7.8 min (72 atoms, 48 k-points) on 16 vCPUs, summing to 8.5 h.", "PBEsol+U single point, 4 runs (36 atoms, spin-polarised): from 14 s (20 k-points) to 58 s (96 k-points) on 16 vCPUs (AMD EPYC), summing to 2.0 min.", "PBEsol+U search for the lowest filling of the orbitals (36 atoms, 6 k-points, spin-polarised, light settings): 39 s on 4 vCPUs (AMD EPYC).", "PBEsol+U relaxation (36 atoms, 45 k-points, spin-polarised, 5 steps): 54 s on 16 vCPUs (AMD EPYC).", "PBEsol+U single point with band energies, 2 runs (36 atoms, 72 k-points, spin-polarised): 69 s (bands at 56 k-points) and 75 s (bands at 102 k-points) on 16 vCPUs (AMD EPYC).", "PBEsol+U DFPT permittivity and Born charges with their ground state (36 atoms, 72 k-points, further k-points of its own for the field's response, spin-polarised): 5.5 min on 16 vCPUs (AMD EPYC).", "phonopy, phonon spectrum and thermal properties from given force constants (18 atoms): 6 s on 4 vCPUs (AMD EPYC).", "phonopy, phonon density of states from given force constants (18 atoms): 4 s on 4 vCPUs (AMD EPYC).", "phonopy, phonon dispersion from given force constants (18 atoms): 2 s on 4 vCPUs (AMD EPYC).", "Together these used 139 vCPU-hours."]}}